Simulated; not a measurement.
{"formula": "K2LiGaSb2", "space_group": "Ibam", "property": "refractive index and optical absorption", "method": {"name": "r²SCAN+rVV10 by independent particles, moved to HSE06's gap, without excitons, local fields, phonons or spin–orbit coupling", "program": "dft", "known_error": "In our tests on 54 crystals with direct gaps over 1.2 eV, it missed the refractive index measured below the gap by 3% on average, while Abbe numbers were about a quarter too high, and absorption near the edge was often only half the measured."}, "notes": ["If p, d or f levels of Sb form a band edge, spin–orbit coupling mixes them, which can brighten a weak or forbidden transition, though not one that parity forbids, and can shrink the spread between polarisations.", "Coordinates of k are in the reciprocal axes of the conventional cell.", "The remaining notes are on the crystal's structure and ground state.", "Without spin–orbit coupling, a narrow gap in r²SCAN+rVV10 of a compound of Sb, Te, Hg or Tl can be too wide as well as too narrow.", "With spin–orbit coupling a gap in r²SCAN+rVV10 is usually too narrow, so it needn't be nearer the real one than the gap without."], "caution": "Some of these results are doubtful; see the notes after them.", "structure": {"cell": {"a": 6.67, "b": 15.668, "c": 6.783}, "sites": [["K", "8j", 0.2369, 0.1688, 0], ["Li", "4a", 0, 0, 0.25], ["Ga", "4b", 0.5, 0, 0.25], ["Sb", "8j", 0.2277, 0.4031, 0]], "relaxed_in": "r²SCAN+rVV10", "starting_structure": "a calculated one from the Open Quantum Materials Database"}, "values": {"refractive_index_at_long_wavelengths": 2.91, "electronic_permittivity": 8.46, "refractive_index_at_589_nm": 3.57, "refractive_index_at_589_nm_by_polarisation": {"along a": 3.55, "along b": 3.2, "along c": 3.92}, "birefringence_at_long_wavelengths": 0.313, "birefringence_at_589_nm": 0.717, "abbe_number": null, "onset_of_direct_absorption_at_1_per_μm_eV": 1.56, "onset_above_band_gap_eV": 0.61, "onset_of_direct_absorption_at_10_per_μm_eV": 2.17, "direct_absorption_at_589_nm_per_μm": 8.5, "efficiency_of_an_ideal_solar_cell_0.5_μm_thick_by_direct_absorption_percent": 16.4}, "ground_state": {"method": "r²SCAN+rVV10", "program": "dft", "energy_above_hull_meV_per_atom": 0, "magnetic_order": "none"}, "notes_on_the_results": {"notes": ["Every transition is moved up by 0.32 eV, which makes the least direct gap 0.96 eV, as in HSE06. That is also its band gap, to within 0.02 eV.", "The transition across r²SCAN+rVV10's least direct gap, at the zone-boundary point k = (0, 1, 0), is forbidden or nearly so: its Kane energy 2|p|²/m is under 0.01 eV. The first transition at that point whose mean Kane energy is 1 eV or more lies 1.70 eV higher.", "Direct absorption that is under 1 per μm, but can still matter in a thick piece, begins at the least direct gap of 0.96 eV.", "Some polarisation reaches 1 per μm at 1.52 eV, and at 1.70 eV all of them do, a spread of 0.18 eV. By axis, it is first reached at 1.52 eV along a, 1.70 eV along b and 1.56 eV along c.", "Up to 8 eV, the mean ε₂, smoothed by 0.1 eV, has peaks of 10 at 2.6 eV and 13 at 4.2 eV.", "Light of 589 nm lies above the direct gap, so the index there is the real part of a complex one, which we haven't tested and which can change fast with the wavelength. The mean index rises by 0.5656 from 656 to 486 nm, for an Abbe number of 4.5, which doesn't count, since the crystal absorbs at or near those wavelengths.", "Sunlight (AM1.5G) offers 51.2 mA/cm² above the band gap of 0.94 eV, of which a film 500 nm thick on a mirror, with no reflection at its front, absorbs 27.8. With only the radiative loss of a perfect absorber with that gap, a film's efficiency would be 16.4%.", "Spin–orbit coupling, which is left out, narrows the least direct gap by 0.17 eV, and may move the onsets by as much. The absorption at 589 nm could then be much stronger.", "The onsets share the error of HSE06's gap. In our tests on 27 semiconductors to which it gave under 1 eV, HSE06 missed the measured gap by 0.2 eV on average."]}, "run_times": {"this_property": ["HSE06 single point with band energies (12 atoms, 48 k-points, bands at 5 k-points): 31 s on 16 vCPUs (Intel Xeon).", "r²SCAN+rVV10 single point with independent-particle optics (12 atoms, 120 k-points, 60-point k-mesh for the optics, 127 bands, k·p interpolation between the k-points): 75 s on 4 vCPUs (Intel Xeon).", "r²SCAN+rVV10 single point with independent-particle optics (12 atoms, 120 k-points, 1 k-point for the optics, 20 empty bands): 45 s on 4 vCPUs (Intel Xeon).", "Together these used 16 vCPU-minutes."]}}